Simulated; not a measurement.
{"formula": "Ta", "space_group": "Pm-3n", "property": "orbital make-up of the electronic states", "method": {"name": "r²SCAN, with Löwdin's projections of the states", "program": "our DFT code", "known_error": "In our tests on 61 crystals, our DFT code and VASP agreed within 0.05 eV on a centre and 1 point on a share nine times in ten, but another choice of orbitals often changes a share by 10 to 60% of itself, and typically moves a centre by 0.1 eV, or by 0.3 for an early metal's d and 0.7 for a metal's p."}, "notes": ["Our DFT code projects the states on free atoms' orbitals, made orthogonal by Löwdin's method, and our own script averages over energy, so counts and shares are approximate.", "A shell's centre is the mean energy of the middle 80% of its filled states, over all its element's atoms, and its marks are the means around their 10% and 90% points. Its count includes its share of the bonds, so a formally empty shell has one too.", "Energies are from the Fermi level, and states are counted down to −17 eV. A shell may have gaps between its marks, so its centre is a mean and needn't be a level. Weight in a distant band can pull a mark far out, and the centre too.", "Densities of states are of both spins, and are converged to about 5%, except beside narrow peaks and in dips. Those at the Fermi level are averaged over about 0.1 eV, so beside a steep edge they take in its tail.", "The rest of the states lies in shells that aren't named, such as most elements' outer s, or in no orbital, as between the atoms. Most metals' empty p shells aren't projected on, so their neighbours' counts and shares take in part of that weight.", "These states are calculated without spin–orbit coupling, which would split Ta 5d."], "caution": "The crystal's structure or ground state is in some doubt; see the notes after the results.", "values": {"filled_shells": {"Ta 5d": {"electrons_per_atom": 4.0, "centre_eV": -1.82, "lower_mark_eV": -3.9, "upper_mark_eV": -0.5}}, "states_at_the_fermi_level_per_eV_per_atom": 0.48, "mean_states_per_eV_per_atom_in_ranges_from_the_fermi_level": {"−1.5 to 0 eV": 1.42, "−0.3 to 0 eV": 0.94, "0 to 0.3 eV": 1.0, "0 to 1.5 eV": 0.67}, "shares_at_the_fermi_level_percent": {"Ta 5d": 88, "the rest": 12}, "states_at_the_fermi_level_per_eV_per_atom_of_its_element": {"Ta 5d": 0.42}}, "structure": {"cell": {"a": 5.289}, "sites": [["Ta", "2a", 0, 0, 0], ["Ta", "6c", 0.25, 0, 0.5]], "relaxed_in": "r²SCAN", "starting_structure": "a calculated one from the Open Quantum Materials Database"}, "ground_state": {"method": "r²SCAN", "program": "our DFT code", "energy_above_hull_meV_per_atom": 26, "magnetic_order": "none"}, "notes_on_the_results": {"notes": ["Within 1.5 eV of the Fermi level the density of states, per eV and atom and averaged over about 0.1 eV, is highest (2.06) at −1.25 eV. It stays above half of that from −1.98 to −0.12 eV, which reaches beyond those 1.5 eV. Within 1.5 eV of the Fermi level it is lowest (0.16) at +1.40 eV.", "The remaining notes are on the crystal's structure and ground state.", "The crystal lies 26 meV per atom above another structure of this formula, a measured one (COD 2105715) in space group P-42_1m."]}, "run_times": {"this_property": ["Our DFT code, r²SCAN single point with density of states (8 atoms, 7×7×7 k-mesh, 13×13×13 k-mesh for the density of states): 17 s on 4 vCPUs (AMD EPYC)."]}}